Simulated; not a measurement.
{"property": "XPS core-level shifts at a defect", "host": "bulk 2H-MoS₂", "formula": "MoS2", "space_group": "P6_3/mmc", "defect": "C on a site of S next to W on a site of Mo", "symbol": "C_S–W_Mo(0)", "charge": 0, "series": ["Core-level shifts of W in bulk 2H-MoS₂", "Core-level shifts of the host's atoms around a guest on a site of S next to W on a site of Mo in bulk 2H-MoS₂"], "method": "Every value is calculated by DFT, and not measured, in the plane-wave PAW program VASP 6.6.1. The cell has 120 sites, on the measured lattice (Physical Review B 65, 0921051, 2002), with one mean-value k-point, a cutoff of 410 eV and the PAW files C, Mo_sv, S_GW and W_sv. The start is the lowest state of this charge in an earlier search of many sites, shapes and spins, in r²SCAN and HSE06. Its relaxation is in the meta-GGA r²SCAN, as a closed shell. That state's bonds, charges and core levels are used to choose at most three atoms, within 5.5 Å of the defect. On that structure, r²SCAN, the screened hybrid HSE06 and the GGA PBEsol give each one's binding energy as the difference of two total energies (ΔSCF), without and with a whole core hole. Its electron leaves the cell, the valence electrons relax, and the atoms and the other core electrons are held. The hole has no spin, and there is no spin–orbit coupling. Such an energy holds a constant of the PAW file, so only its shift is given, from a reference in the same supercell. Our own code aligns each cell with the perfect one by its far atoms' core levels, and takes out the potential of a charged defect's images, as Kumagai and Oba's point charges (Phys. Rev. B 89, 195205) in the crystal's calculated static permittivity. Bader charges are from critic2, with the smooth valence density summed in the whole density's basins, so they can differ from all-electron ones. The warm-ups start from neutral atoms' density, which in a charged cell draws a harmless warning from VASP's mixer (BRMIX).", "definitions": "A positive shift is to a higher binding energy. It's that between two peaks of one sample, with one Fermi level, in the limit of few defects. A defect that moves the Fermi level also moves all the peaks together, which isn't counted. A charged defect's own potential is counted, with no screening by free carriers or by a nearby defect of the other sign. The initial-state part is from the Kohn–Sham core level in the ground state, and the screening part is the rest, which is negative where the electrons screen the hole better than at the reference. The final state is the one that an SCF with a closed shell reached, and there are no satellites, widths or intensities. Few atoms lie beside a dilute defect, so a shift doesn't show that its peak could be seen. A small v is a vacancy.", "lab_check": "This method missed its lab check, whose mark was a mean miss of 25%. On 36 shifts of a host's atom with one or two known bonds changed, r²SCAN's mean miss was 0.63 eV, or 56% of the measured shifts' mean size (59% in HSE06 and 52% in PBEsol). Of the 34 that were measured at 0.3 eV or more, it gave 33 the right sign and 1 almost no shift, but it gave the smaller shift of Si–H in silicon the wrong sign. All are lines of O, C, Si, Ge or As, so no metal's line was checked, and none was measured at a lone defect in a bulk crystal. They are of the same bond at a surface, at an interface or in a film, where its strain, screening and charge differ. Our shift was too large in 13 of the 14 where our defect was charged (mostly O–H), and too small in 15 of the 22 where it was neutral. On 6 shifts between two forms of a guest, mostly in heavily doped or implanted samples, r²SCAN's mean miss was 2.55 eV (89%), with every sign right. Most of that miss is from two shifts in SiO₂ between forms of opposite charge, which it made about 2.5 times too large.", "known_error": "In our tests in r²SCAN, a cell about twice as large moved 35 shifts at 16 charged defects by a mean 0.02 eV (1.5% of their mean size) and at most 0.08, and 12 shifts at 6 neutral ones by a mean 0.04 eV (6%) and at most 0.15, at a deep defect in silicon. A cutoff of 600 eV with harder PAW files for the light elements moved 20 shifts by a mean 0.01 eV (0.7%). Like atoms' core levels in the perfect cells differ by up to 0.04 eV, and mostly by under 0.01, so a shift of under 0.1 eV means little. Searching 61 defects again, with three times the random moves, found a lower state at 7 of their 183 stable charges (4%).", "notes": ["In our test on one pair of gas molecules, the frozen core of this PAW file for Mo made the Mo 3d shift 7% larger than all-electron ΔSCF's in PySCF."], "lines": [{"line": "W 4f", "atom": "W1", "which": "the defect's own W", "neighbours_in_r²SCAN": "1 C at 2.02 Å and 5 S at 2.40 to 2.44 Å", "Bader_charge_in_r²SCAN_e": 1.48, "against": "the line of W_Mo(0) in the same crystal", "shift_eV": {"r²SCAN": -0.17, "HSE06": -0.17, "PBEsol": -0.18}, "agreement_between_methods": "The three methods agree on the sign. They span 0.01 eV, or 6% of their mean size.", "parts_in_r²SCAN_eV": {"initial_state": -0.2, "screening": 0.03}, "alignment_and_images_included_in_r²SCAN_eV": -0.07, "reference_sites_in_r²SCAN": [{"neighbours": "6 S at 2.40 Å", "Bader_charge_e": 1.41}]}, {"line": "C 1s", "atom": "C2", "which": "the defect's own C", "neighbours_in_r²SCAN": "1 W at 2.02 Å, 2 Mo at 2.02 Å and 1 S at 2.55 Å", "Bader_charge_in_r²SCAN_e": -0.9, "against": "the line of C_S(-2) in the same crystal", "no_value": {"r²SCAN": "With the core hole, the far atoms feel about half of the usual charge or less, by a rough test of ours. So unless a filled defect level is only polarised, the valence band may have given the defect much of an electron, leaving a hole spread over the cell, whose energy this cell can't give."}}, {"line": "Mo 3d", "atom": "Mo3", "which": "the Mo whose bonds the defect changes most, or one of several such, which is on or near a site of its own, 2.0 Å from the nearest part of the defect", "neighbours_in_r²SCAN": "1 C at 2.02 Å and 5 S at 2.41 to 2.44 Å", "Bader_charge_in_r²SCAN_e": 1.32, "against": "the line of Mo in the perfect crystal", "shift_eV": {"r²SCAN": -0.17, "HSE06": -0.16, "PBEsol": -0.17}, "agreement_between_methods": "The three methods agree on the sign. They span 0.01 eV, or 6% of their mean size.", "parts_in_r²SCAN_eV": {"initial_state": -0.19, "screening": 0.02}, "alignment_and_images_included_in_r²SCAN_eV": -0.07, "reference_sites_in_r²SCAN": [{"neighbours": "6 S at 2.40 Å", "Bader_charge_e": 1.26}]}], "structure_in_r²SCAN": {"shape": "One W lies on a 6-fold site of Mo, with 1 C at 2.02 Å and 5 S at 2.40 to 2.44 Å. One C lies 0.68 Å from a 3-fold site of S, with 1 W at 2.02 Å, 2 Mo at 2.02 Å and 1 S at 2.55 Å. Those two atoms are 2.02 Å apart.", "largest_force_eV_per_Å": 0.02, "triplet_above_the_closed_shell_at_this_structure_and_k_point_eV": 0.56, "nearest_and_most_shifted_atoms": {"columns": "atom, x, y and z (Å from the defect's middle), Bader charge (e), and initial-state shift (eV; C 1s, Mo 3d, S 2p and W 4f) from its own site in the perfect crystal, or for one of the defect's own atoms from its reference", "rows": ["W1 0.782 0.451 0.452 +1.48 -0.20", "C2 -0.782 -0.451 -0.451 -0.90 +1.95", "Mo3 -0.787 -2.256 0.456 +1.32 -0.19", "Mo4 -2.347 0.448 0.455 +1.32 -0.19", "S5 2.347 -0.456 -1.132 -0.65 -0.01", "S6 0.780 2.262 -1.132 -0.65 -0.01", "S7 2.403 -0.462 1.976 -0.66 -0.04", "S8 0.802 2.315 1.975 -0.66 -0.04", "S9 -0.780 -0.449 2.095 -0.58 +0.08", "Mo10 2.390 -2.291 0.413 +1.26 -0.06", "Mo11 -0.787 3.218 0.413 +1.26 -0.05", "Mo12 3.968 0.456 0.406 +1.26 +0.00", "Mo13 2.381 3.209 0.406 +1.26 +0.00", "S14 0.784 -3.164 -1.130 -0.63 -0.04", "S15 -2.346 2.263 -1.131 -0.63 -0.04", "S16 -3.919 -0.458 -1.130 -0.63 -0.04", "S17 0.817 -3.212 1.976 -0.64 -0.06", "S18 -2.372 2.316 1.976 -0.64 -0.06", "S19 -3.974 -0.463 1.975 -0.64 -0.07", "S20 -2.390 -3.208 1.977 -0.64 -0.07"]}, "references": {"C_S(-2)": "One C lies 0.51 Å from a 3-fold site of S, with 3 Mo at 2.02 to 2.03 Å.", "W_Mo(0)": "One W lies on a 6-fold site of Mo, with 6 S at 2.40 Å."}, "primitive_cell_Å": ["3.1690 0.0000 0.0000", "-1.5845 2.7444 0.0000", "0.0000 0.0000 12.3240"], "supercell_matrix": [[4, 0, 0], [0, -1, -1], [3, 5, 0]], "nearest_image_Å": 12.7}, "run_times": ["r²SCAN relaxation in VASP, with core levels and a triplet's single point, 3 runs (120 atoms): 633 to 1,064 s each on 16 vCPUs (AMD EPYC).", "r²SCAN relaxation of the perfect cell in VASP, with core levels (120 atoms): 295 s on 16 vCPUs (AMD EPYC).", "r²SCAN single point in VASP, and its Bader charges in critic2, 4 runs (120 atoms): 267 to 639 s each on 16 vCPUs (AMD EPYC).", "r²SCAN single points without a core hole and with each, in VASP, from a semilocal warm-up, 5 runs (120 atoms): 475 to 1,033 s each on 16 vCPUs (AMD EPYC, Intel Xeon).", "HSE06 single point without a core hole, in VASP, from a semilocal warm-up, 3 runs (120 atoms): 1,070 to 1,275 s each on 16 vCPUs (AMD EPYC).", "HSE06 single point with a core hole, in VASP, from a semilocal warm-up, 5 runs (120 atoms): 1,234 to 1,831 s each on 16 vCPUs (AMD EPYC, Intel Xeon).", "PBEsol single points without a core hole and with each, in VASP, from a semilocal warm-up, 4 runs (120 atoms): 191 to 688 s each on 16 vCPUs (AMD EPYC).", "PBEsol single point without a core hole, in VASP, from a semilocal warm-up (120 atoms): 118 s on 16 vCPUs (AMD EPYC)."]}